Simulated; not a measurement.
{"formula": "C14H16B2FeO4", "space_group": "C2/m", "property": "Bader charges", "method": {"name": "r²SCAN+rVV10, with Bader's analysis of the density", "program": "our DFT code", "known_error": "In our tests on over 100 crystals, our DFT code's and VASP's mean charges of an element differed by 0.01 e in the median, and by about 0.3 e at most, in perchlorates, where our DFT code's match a calculation with all the electrons."}, "notes": ["Sites are numbered by element in the order of the structure's list, and are given only where an element's atoms differ by 0.05 e or more.", "A Bader charge is not an oxidation state: in a salt it's usually smaller, and in an alloy it also counts how the atoms share the space.", "Our own script averages the atoms' charges, and gives any maximum of the density on a bond between two like atoms of a non-metal or metalloid to those atoms.", "The remaining notes are on the crystal's structure and ground state.", "In a crystal of molecules, the gap in r²SCAN+rVV10 was typically 35 to 45% narrower than by G₀W₀ in our tests."], "values": {"mean_charges_e": {"Fe": 0.84, "H": 0.07, "B": 2.29, "C": -0.08, "O": -1.35}, "charges_of_unlike_sites_e": {"C1": -0.8, "C2": -0.16, "C3": 0.45, "C4": -0.16}, "mean_basin_volumes_Å3": {"Fe": 10.1, "H": 6.1, "B": 2.1, "C": 10.1, "O": 16.1}}, "structure": {"cell": {"a": 6.921, "b": 9.763, "c": 9.762, "beta": 104.93}, "sites": [["Fe", "2a", 0, 0, 0], ["H", "8j", 0.0448, 0.3774, 0.361], ["H", "8j", 0.1212, 0.2232, 0.1829], ["H", "8j", 0.1427, 0.3611, 0.9795], ["H", "8j", 0.2344, 0.3777, 0.5233], ["B", "4i", 0.0875, 0, 0.6999], ["C", "4i", 0.0727, 0, 0.2163], ["C", "8j", 0.1536, 0.1181, 0.1629], ["C", "8j", 0.1892, 0.4209, 0.4167], ["C", "8j", 0.2182, 0.4267, 0.9209], ["O", "8j", 0.1644, 0.1175, 0.6581]], "relaxed_in": "r²SCAN+rVV10", "starting_structure": "a measured one from the Crystallography Open Database"}, "ground_state": {"method": "r²SCAN+rVV10", "program": "our DFT code", "energy_above_hull_meV_per_atom": 244, "magnetic_order": "none"}, "notes_on_the_results": {"notes": ["The remaining notes are on the crystal's structure and ground state.", "Its volume ends 6% smaller than in the measured structure from which it began. The calculation leaves out thermal and zero-point expansion."]}, "run_times": {"this_property": ["Our DFT code, r²SCAN+rVV10 single point with Bader charges (37 atoms, 135 k-points): 22 s on 16 vCPUs (AMD EPYC)."]}}